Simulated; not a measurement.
{"formula": "YZn3Ga2", "space_group": "Immm", "property": "plasma frequency and Fermi velocity", "method": {"name": "r²SCAN", "program": "The DFT code and BoltzTraP2 26.3.1", "known_error": "In our tests on 28 metals, its plasma frequencies missed the measured ones by 13% in the median and were mostly too high, most of all in the magnets Fe and FeSn, at 1.7 and 2.6 times the measured."}, "notes": ["BoltzTraP2 interpolated the bands from 1151 irreducible k-points. The sums over the Fermi surface are at 300 K, without spin–orbit coupling. The plasma frequency is Drude's, unscreened. All electrons are taken to have one mean free path λ, which isn't calculated. Correlations that make electrons heavier are left out."], "structure": {"cell": {"a": 4.293, "b": 7.457, "c": 13.334}, "sites": [["Y", "4i", 0, 0, 0.1345], ["Zn", "4g", 0, 0.3387, 0], ["Zn", "8l", 0, 0.2026, 0.3276], ["Ga", "4h", 0, 0.336, 0.5], ["Ga", "4j", 0.5, 0, 0.3146]], "relaxed_in": "r²SCAN", "starting_structure": "a calculated one from the Alexandria database"}, "values": {"plasma_frequency_eV": 3.82, "rms_fermi_velocity_1e5_m_per_s": 6.77, "resistivity_times_mean_free_path_1e-16_ohm_m2": 25.5, "lowest_plasma_frequency_eV": 3.32, "highest_plasma_frequency_eV": 4.18, "resistivity_times_mean_free_path_along_best_axis_1e-16_ohm_m2": 20.4, "resistivity_times_mean_free_path_along_worst_axis_1e-16_ohm_m2": 34.6}, "ground_state": {"method": "r²SCAN", "program": "dft", "energy_above_hull_meV_per_atom": 92, "magnetic_order": "none"}, "notes_on_the_results": {"notes": ["The plasma frequency is 4.18 eV along c, 3.90 along a and 3.32 along b, with a root mean square of 3.82. On their own k-mesh, these sums have 0.22 states per eV and atom at the Fermi level.", "The resistivity times λ is 20.4 × 10⁻¹⁶ Ω m² along c, 25.0 along a and 34.6 along b, with a harmonic mean of 25.5."]}, "run_times": {"this_property": ["r²SCAN single point with band energies, 7 runs (12 atoms, 243 k-points): from 9 s (bands at 77 k-points) to 50 s (bands at 1,151 k-points) on 16 vCPUs (Intel Xeon), summing to 3.5 min.", "BoltzTraP2, band interpolation and Boltzmann transport, 4 runs (12 atoms, 6 bands): from 6 s (77 irreducible k-points) to 15 s (1,151 irreducible k-points) on 4 vCPUs (AMD EPYC), summing to 37 s.", "Together these used 59 vCPU-minutes."]}}